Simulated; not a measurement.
{"formula": "C30H20Co2N6O8", "space_group": "P-1", "property": "band gap and magnetic moments under pressure", "method": {"name": "r²SCAN+rVV10, from cells of slightly less and more volume with the shape and atoms relaxed, at 0 K", "program": "dft", "known_error": "In our tests of r²SCAN on nine mostly stiff crystals without moments, the gap's dE/d ln V was on average 1.0 eV from the measured one and its dE/dP 7 meV per GPa, though a soft crystal's error per GPa can be many times that, and those tests say nothing of a magnet's slopes."}, "notes": ["Its molecules, chains or layers are only weakly bound to one another, so the modulus, and any slope per GPa, is rough.", "The remaining notes are on the crystal's structure and ground state.", "Without a U, the gap in r²SCAN+rVV10 of a compound with moments on an open d shell can be several times too narrow.", "r²SCAN+rVV10 can choose the wrong magnetic order, or give one to a crystal that really has none."], "caution": "Some of these results are doubtful; see the notes after them.", "structure": {"cell": {"a": 8.927, "b": 8.988, "c": 9.386, "alpha": 100.98, "beta": 109.62, "gamma": 107.91}, "sites": [["Co", "2i", 0.1703, 0.3242, 0.04], ["C", "2i", 0.0621, 0.0125, 0.0859], ["C", "2i", 0.102, 0.5733, 0.8846], ["C", "2i", 0.1757, 0.0257, 0.6856], ["C", "2i", 0.204, 0.9244, 0.5755], ["C", "2i", 0.2286, 0.7432, 0.9028], ["C", "2i", 0.2642, 0.3719, 0.522], ["C", "2i", 0.2937, 0.5015, 0.6491], ["C", "2i", 0.3177, 0.1256, 0.8314], ["C", "2i", 0.3692, 0.923, 0.6087], ["C", "2i", 0.3939, 0.3152, 0.5295], ["C", "2i", 0.4473, 0.603, 0.3386], ["C", "2i", 0.4545, 0.5734, 0.7811], ["C", "2i", 0.4816, 0.1194, 0.8647], ["C", "2i", 0.4887, 0.9803, 0.2464], ["C", "2i", 0.4937, 0.2975, 0.0702], ["O", "2i", 0.0516, 0.4438, 0.1462], ["O", "2i", 0.0516, 0.8849, 0.1255], ["O", "2i", 0.1611, 0.4644, 0.8944], ["O", "2i", 0.165, 0.1581, 0.172], ["N", "2i", 0.3304, 0.238, 0.961], ["N", "2i", 0.4099, 0.7723, 0.9817], ["N", "2i", 0.4164, 0.4761, 0.2171], ["H", "2i", 0.0492, 0.0278, 0.6621], ["H", "2i", 0.0982, 0.8449, 0.4603], ["H", "2i", 0.1417, 0.3151, 0.4165], ["H", "2i", 0.1926, 0.5446, 0.6451], ["H", "2i", 0.2001, 0.7587, 0.7852], ["H", "2i", 0.2062, 0.838, 0.9731], ["H", "2i", 0.3373, 0.6352, 0.3272], ["H", "2i", 0.3714, 0.213, 0.4317], ["H", "2i", 0.3617, 0.9814, 0.224], ["H", "2i", 0.3863, 0.8454, 0.5174]], "relaxed_in": "r²SCAN+rVV10", "starting_structure": "a measured one from the Crystallography Open Database"}, "values": {"gap_slope_with_pressure_meV_per_GPa": 22.7, "gap_slope_with_log_volume_eV": -0.36, "least_direct_gap_slope_with_log_volume_eV": -0.42, "log_moment_slope_with_log_volume": 0.02, "hydrostatic_bulk_modulus_GPa": 15.9}, "ground_state": {"method": "r²SCAN+rVV10", "program": "dft", "energy_above_hull_meV_per_atom": 195, "band_gap_eV": 1.61, "magnetic_order": "antiferromagnetic"}, "notes_on_the_results": {"notes": ["With 2% less and more volume (steps of 0.02 in ln V), and the shape and atoms relaxed, in the same magnetic order, the pressure changes by +0.35 and −0.29 GPa, which is a bulk modulus of 15.9 GPa. Each 1% of volume changes a by 0.16%, b by 0.14% and c by 0.70%, and the angles too.", "The r²SCAN+rVV10 gap changes by +6 meV when squeezed and by −8 meV when stretched, so dE/d ln V is −0.36 eV and dE/dP is 22.7 meV per GPa.", "The least direct gap changes by +7 meV when squeezed and by −9 meV when stretched, so its dE/d ln V is −0.42 eV and its dE/dP is 26.3 meV per GPa.", "The integral of the spin density's size, which is 0.09 μB per atom, changes by −0.05% when squeezed and by +0.05% when stretched, so d ln m/d ln V is 0.02.", "A slope of under 1 eV in the volume is within the method's error, so even its sign is unsure."]}, "run_times": {"this_property": ["r²SCAN+rVV10 relaxation in a fixed cell, 11 runs (66 atoms, 80 k-points, spin-polarised): from 8.1 min (4 steps) to 23 min (10 steps) on 16 vCPUs (Intel Xeon), summing to 2.8 h.", "r²SCAN+rVV10 single point with band energies, 3 runs (66 atoms, 80 k-points, spin-polarised): from 2.9 min to 4.2 min (both of those: bands at 67 k-points) on 16 vCPUs, summing to 11 min.", "Together these used 47 vCPU-hours."]}}